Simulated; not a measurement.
{"formula": "Y2ScTe4", "space_group": "C2/m", "property": "orbital make-up of the electronic states", "method": {"name": "r²SCAN+rVV10, with Löwdin's projections of the states", "program": "our DFT code", "known_error": "In our tests on 61 crystals, our DFT code and VASP agreed within 0.05 eV on a centre and 1 point on a share nine times in ten, but another choice of orbitals often changes a share by 10 to 60% of itself, and typically moves a centre by 0.1 eV, or by 0.3 for an early metal's d and 0.7 for a metal's p."}, "notes": ["Our DFT code projects the states on free atoms' orbitals, made orthogonal by Löwdin's method, and our own script averages over energy, so counts and shares are approximate.", "A shell's centre is the mean energy of the middle 80% of its filled states, over all its element's atoms, and its marks are the means around their 10% and 90% points. Its count includes its share of the bonds, so a formally empty shell has one too.", "Energies are from the Fermi level, and states are counted down to −17 eV. A shell may have gaps between its marks, so its centre is a mean and needn't be a level. Weight in a distant band can pull a mark far out, and the centre too.", "Densities of states are of both spins, and are converged to about 5%, except beside narrow peaks and in dips. Those at the Fermi level are averaged over about 0.1 eV, so beside a steep edge they take in its tail.", "The rest of the states lies in shells that aren't named, such as most elements' outer s, or in no orbital, as between the atoms. Most metals' empty p shells aren't projected on, so their neighbours' counts and shares take in part of that weight.", "The d shells of Y and Sc are wide enough to take in part of the neighbours' states, so their weight in the filled states and at the Fermi level can be too high.", "These states are calculated without spin–orbit coupling, which would split Te 5p."], "caution": "The crystal's structure or ground state is in some doubt; see the notes after the results.", "values": {"filled_shells": {"Y 4d": {"electrons_per_atom": 2.0, "centre_eV": null, "lower_mark_eV": null, "upper_mark_eV": -1.1}, "Sc 3d": {"electrons_per_atom": 1.8, "centre_eV": -2.71, "lower_mark_eV": null, "upper_mark_eV": -0.2}, "Te 5s": {"electrons_per_atom": 1.7, "centre_eV": -11.77, "lower_mark_eV": -12.3, "upper_mark_eV": -10.8}, "Te 5p": {"electrons_per_atom": 4.6, "centre_eV": -3.36, "lower_mark_eV": -4.8, "upper_mark_eV": -2.1}}, "states_at_the_fermi_level_per_eV_per_atom": 0.24, "mean_states_per_eV_per_atom_in_ranges_from_the_fermi_level": {"−1.5 to 0 eV": 0.11, "−0.3 to 0 eV": 0.32, "0 to 0.3 eV": 0.24, "0 to 1.5 eV": 0.82}, "shares_at_the_fermi_level_percent": {"Sc 3d": 45, "Y 4d": 40, "Te 5p": 9, "the rest": 5}, "states_at_the_fermi_level_per_eV_per_atom_of_its_element": {"Y 4d": 0.33, "Sc 3d": 0.75, "Te 5s": 0.002, "Te 5p": 0.038}}, "structure": {"cell": {"a": 15.623, "b": 4.276, "c": 7.52, "beta": 118.29}, "sites": [["Y", "4i", 0.2581, 0, 0.2726], ["Sc", "2a", 0, 0, 0], ["Te", "4i", 0.1132, 0, 0.4401], ["Te", "4i", 0.3761, 0, 0.036]], "relaxed_in": "r²SCAN+rVV10", "starting_structure": "a calculated one from the Alexandria database"}, "ground_state": {"method": "r²SCAN+rVV10", "program": "our DFT code", "energy_above_hull_meV_per_atom": 23, "magnetic_order": "antiferromagnetic"}, "notes_on_the_results": {"notes": ["Part of Y 4d lies far down, among the s bands, which pull its lower mark down to −9.6 eV, and can pull its centre too, which comes out at −3.60 eV, so neither is given as a value.", "Part of Sc 3d lies far down, among the s bands, which pull its lower mark down to −6.9 eV, so that isn't given as a value.", "Within 1.5 eV of the Fermi level the density of states, per eV and atom and averaged over about 0.1 eV, is highest (1.32) at +1.00 eV. Unaveraged, it is under 0.002, as in a gap or a very light band, from about −1.18 to −0.68 eV.", "The remaining notes are on the crystal's structure and ground state.", "DFT often gives a metal weak moments that the real one lacks, so this one's may not be real."]}, "run_times": {"this_property": ["Our DFT code, r²SCAN+rVV10 single point with density of states (14 atoms, 9×9×9 k-mesh, 16×16×16 k-mesh for the density of states, spin-polarised): 14 min on 16 vCPUs (AMD EPYC)."]}}